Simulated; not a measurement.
{"material": "amorphous SiO₂/largely crystalline HfO₂ with an oxide layer of 75% Ba and 25% Cs", "family": "dipole layers between amorphous silica and largely crystalline hafnia", "design": {"dopant": "Ba", "codopant": "Cs", "share": 25}, "added_cations_1e14_per_cm2": {"Ba": 5.44, "Cs": 1.81}, "method": "Learned potentials made this structure. NEP89 quenched the two films, and PET-MAD relaxed them, and then, with every mass set to 25 u, melted the middle of the stack at 5000 K, held it at 3200 K for 4.5 ps, cooled it to 1400 K in 9 ps and then to 100 K, and relaxed it. r²SCAN at 500 eV (PAW, Γ point, dipole correction) then relaxed it for up to 12 steps, towards 0.12 eV/Å. Atoms tagged 0 stayed where the potentials put them, and those tagged 2 moved as one body. The undoped stacks' and crystalline oxides' values were calculated beforehand in the DFT code, with the same PAW files. A threshold shift is the vacuum step of a blank, which is the same stack with a layer of HfO₂, less this stack's.", "check_against_measurements": "This method missed its check: for six elements, differences between mean shifts were 0.32 V off, where 0.25 was allowed and predicting no change gives 0.44. That supports a large change's direction, and not its size. The other quantities are unchecked. No measured shift was compared for Ba. No measured shift was compared for Cs.", "limits": "There is no silicon channel, gate metal or fixed charge, and the layer was put at the interface by hand. The potentials have no explicit long-range electrostatics. PET-MAD's energies favour large dipoles more than r²SCAN's do, so it probably exaggerates differences between layers. The slab's free faces can set its gap. The melt's height is fixed by an assumed volume for each oxide, which the added thickness mostly repeats.", "note": "This is one small glass. Its step scatters from glass to glass by 0.6 to 1.2 V, depending on the layer, so only the mean of many is a prediction. A state's shares are as the DFT code divides it among the atoms, and another division would give other shares.", "zero_of_the_shifts": "The blank only adds HfO₂ to HfO₂, which should shift nothing, yet its vacuum step lies 0.26 ± 0.05 V from that of the stack with no layer, for an unknown cause. So the zero of these shifts is unsure by about that much, and those from the blank were mostly more negative than the measured ones.", "threshold_shift_of_all_cells_V": {"mean": -1.542, "standard_error": 0.089, "cells": 127, "mean_from_the_stack_with_no_layer": -1.273}, "r2SCAN": {"vacuum_step_hafnia_less_silica_eV": 1.025, "slab_gap_eV": 3.009, "highest_filled_state_shares": {"Si": 0.0, "O": 0.94, "Hf": 0.05, "Ba": 0.01, "Cs": 0.0}, "lowest_empty_state_shares": {"Si": 0.21, "O": 0.69, "Hf": 0.0, "Ba": 0.08, "Cs": 0.02}, "threshold_shift_V": -1.987, "largest_force_left_eV_per_angstrom": 0.322, "dopants": {"Ba": {"effective_coordination_number": 4.48, "oxygen_bond_angstrom": 2.615, "share_of_its_oxygens_on_Si": 0.61, "share_of_its_oxygens_on_Hf": 0.39}, "Cs": {"effective_coordination_number": 4.66, "oxygen_bond_angstrom": 2.975, "share_of_its_oxygens_on_Si": 0.2, "share_of_its_oxygens_on_Hf": 0.8}}, "Si_O_Si_bridges": 44, "oxygens_on_one_Si": 8, "O_O_bonds": 0}, "structure_from_the_learned_potentials": {"cell_angstrom": [10.5, 10.5, 30.0], "elements": "Si O Si O O Si Si O Si O O O O Si O Si O O O O Si O Si O O Si Si Si O O O O Si O O Si O O O Si O O O Si O Si O O O O O O O Si Si O O O O O O O Si Si Si O Si O O Si O O Hf Hf Hf Hf Hf O O O Hf Hf O Hf Hf O O O O O O Hf O O O O O O Hf Hf O Hf O O O O O O Hf O O O Hf O Hf O Hf Hf O O O O O Hf O Hf O O O O O Hf Hf O Hf Hf O O O O O O O O O Ba Ba Ba Cs O O O O O Ba Cs Ba O Ba", "tags": "111100101001000000000101111000010101001010100010101100110001111111110011222122222111221121121212111112121112121222121121221212121221122121112122111111111111111", "positions_angstrom": [[7.064, 4.75, 9.101], [6.018, 1.98, 11.533], [0.496, 0.488, 13.627], [10.163, 9.582, 13.459], [0.617, 8.298, 5.759], [5.634, 7.336, 8.439], [9.167, 5.458, 11.18], [6.863, 6.361, 8.889], [10.493, 9.174, 15.101], [8.092, 10.269, 7.835], [0.619, 5.64, 5.894], [4.891, 8.096, 9.598], [3.835, 1.949, 5.268], [0.667, 4.243, 6.724], [4.625, 6.351, 7.613], [8.202, 0.136, 6.24], [4.425, 3.103, 7.51], [7.179, 9.641, 5.428], [0.771, 4.534, 8.323], [8.822, 2.155, 8.469], [4.677, 1.736, 8.348], [5.787, 4.032, 9.788], [8.435, 2.931, 7.102], [3.164, 9.821, 10.719], [0.225, 4.213, 14.636], [2.976, 4.104, 12.902], [5.019, 2.991, 10.776], [1.352, 7.004, 6.354], [7.817, 1.752, 6.117], [5.42, 7.312, 5.267], [9.778, 3.491, 6.402], [0.542, 10.279, 10.744], [3.579, 0.453, 5.911], [7.354, 0.246, 13.13], [2.006, 3.444, 6.292], [4.488, 8.898, 10.915], [9.753, 10.49, 5.76], [1.272, 7.04, 7.988], [2.578, 5.73, 12.725], [5.799, 8.831, 5.833], [5.733, 9.783, 11.373], [2.869, 7.014, 5.806], [0.68, 0.26, 15.268], [7.788, 0.97, 8.883], [6.238, 1.427, 8.672], [0.658, 9.84, 6.256], [9.725, 4.297, 12.148], [2.009, 0.063, 5.702], [10.375, 6.101, 10.162], [0.725, 9.852, 7.865], [7.887, 0.466, 10.415], [4.053, 7.654, 11.882], [3.978, 0.544, 7.489], [3.627, 3.347, 6.114], [2.641, 6.852, 11.596], [1.93, 0.154, 12.883], [5.976, 8.555, 7.426], [4.214, 4.76, 5.515], [7.401, 4.099, 7.625], [4.757, 2.773, 18.644], [1.533, 8.052, 11.757], [4.019, 2.055, 9.802], [0.201, 3.528, 13.21], [1.135, 5.924, 9.168], [6.767, 0.536, 11.728], [4.126, 3.824, 11.777], [1.757, 9.684, 11.576], [10.303, 1.905, 13.323], [4.566, 9.791, 5.35], [4.319, 6.324, 6.01], [8.476, 6.741, 11.784], [2.444, 6.11, 10.128], [6.972, 4.395, 23.201], [9.56, 2.642, 24.3], [4.309, 9.644, 24.293], [3.354, 4.119, 18.914], [9.562, 9.641, 24.297], [8.413, 0.895, 24.725], [5.563, 6.142, 22.717], [2.842, 6.144, 22.912], [1.726, 4.395, 23.204], [4.976, 6.185, 20.763], [1.057, 6.437, 18.564], [0.442, 2.513, 20.362], [9.559, 6.14, 24.299], [5.603, 4.397, 24.676], [6.643, 7.939, 21.108], [1.396, 4.34, 21.062], [0.353, 7.896, 24.666], [4.122, 8.2, 20.399], [7.322, 2.585, 19.244], [1.726, 7.895, 23.196], [5.649, 6.629, 15.2], [8.412, 4.395, 24.728], [1.19, 7.838, 20.974], [0.352, 4.39, 24.674], [4.022, 7.724, 17.514], [6.818, 0.885, 21.152], [2.654, 7.775, 18.958], [7.618, 8.033, 19.31], [1.579, 0.911, 21.048], [6.975, 7.889, 23.198], [6.21, 6.207, 19.238], [2.839, 2.646, 22.916], [4.325, 0.914, 20.467], [3.226, 6.007, 19.781], [3.406, 3.848, 14.376], [0.314, 2.637, 22.718], [5.554, 2.547, 20.48], [8.093, 6.14, 22.906], [6.62, 9.877, 19.114], [5.56, 2.652, 22.716], [6.976, 0.894, 23.198], [2.839, 9.645, 22.904], [0.466, 9.783, 20.517], [5.602, 0.896, 24.665], [8.265, 0.782, 19.61], [5.33, 9.801, 20.686], [8.413, 7.887, 24.725], [6.8, 4.44, 21.075], [8.088, 2.646, 22.911], [3.162, 7.898, 24.723], [9.563, 0.958, 21.06], [4.31, 2.646, 24.302], [8.928, 6.487, 19.657], [1.723, 0.894, 23.198], [4.332, 4.178, 20.755], [3.162, 0.893, 24.724], [4.123, 5.0, 17.277], [0.311, 9.646, 22.712], [5.603, 7.895, 24.669], [5.721, 6.394, 17.128], [7.794, 4.6, 19.304], [3.162, 4.398, 24.733], [4.311, 6.145, 24.302], [0.329, 5.936, 20.381], [5.562, 9.64, 22.709], [1.743, 2.945, 18.734], [9.193, 9.318, 19.542], [7.431, 4.946, 17.345], [0.318, 6.14, 22.719], [9.89, 1.577, 18.702], [0.353, 0.889, 24.672], [8.085, 9.642, 22.916], [9.087, 8.893, 15.761], [1.261, 1.436, 9.133], [9.611, 6.569, 16.795], [2.938, 6.322, 15.362], [3.727, 0.411, 17.394], [9.717, 4.151, 19.77], [1.621, 3.372, 12.37], [1.654, 9.509, 18.928], [7.256, 7.729, 17.4], [8.304, 4.586, 10.088], [0.337, 2.52, 16.684], [5.983, 3.139, 15.459], [7.257, 8.282, 14.064], [1.034, 8.022, 15.392], [9.369, 8.592, 10.039]]}, "structure_after_r2SCAN": {"cell_angstrom": [10.5, 10.5, 30.0], "elements": "Si O Si O O Si Si O Si O O O O Si O Si O O O O Si O Si O O Si Si Si O O O O Si O O Si O O O Si O O O Si O Si O O O O O O O Si Si O O O O O O O Si Si Si O Si O O Si O O Hf Hf Hf Hf Hf O O O Hf Hf O Hf Hf O O O O O O Hf O O O O O O Hf Hf O Hf O O O O O O Hf O O O Hf O Hf O Hf Hf O O O O O Hf O Hf O O O O O Hf Hf O Hf Hf O O O O O O O O O Ba Ba Ba Cs O O O O O Ba Cs Ba O Ba", "tags": "111100101001000000000101111000010101001010100010101100110001111111110011222122222111221121121212111112121112121222121121221212121221122121112122111111111111111", "positions_angstrom": [[7.086, 4.749, 9.105], [6.016, 1.98, 11.595], [0.607, 0.367, 13.808], [10.156, 9.526, 13.691], [0.617, 8.298, 5.759], [5.634, 7.336, 8.439], [9.25, 5.224, 11.189], [6.863, 6.361, 8.889], [10.4, 9.153, 15.35], [8.092, 10.269, 7.835], [0.619, 5.64, 5.894], [4.871, 8.082, 9.59], [3.835, 1.949, 5.268], [0.667, 4.243, 6.724], [4.625, 6.351, 7.613], [8.202, 0.136, 6.24], [4.425, 3.103, 7.51], [7.179, 9.641, 5.428], [0.771, 4.534, 8.323], [8.822, 2.155, 8.469], [4.677, 1.736, 8.348], [5.817, 4.014, 9.794], [8.435, 2.931, 7.102], [3.065, 9.736, 10.722], [0.254, 4.144, 14.615], [3.088, 4.054, 12.974], [5.041, 2.991, 10.79], [1.352, 7.004, 6.354], [7.817, 1.752, 6.117], [5.42, 7.312, 5.267], [9.778, 3.491, 6.402], [0.464, 10.195, 10.949], [3.579, 0.453, 5.911], [7.384, 0.016, 13.012], [2.006, 3.444, 6.292], [4.427, 8.862, 10.899], [9.753, 10.49, 5.76], [1.272, 7.04, 7.988], [2.584, 5.651, 12.783], [5.799, 8.831, 5.833], [5.613, 9.846, 11.296], [2.869, 7.014, 5.806], [0.761, 0.16, 15.453], [7.788, 0.97, 8.883], [6.238, 1.427, 8.672], [0.658, 9.84, 6.256], [9.932, 3.975, 11.977], [2.009, 0.063, 5.702], [10.331, 6.087, 10.208], [0.725, 9.852, 7.865], [7.848, 0.488, 10.423], [4.028, 7.611, 11.867], [3.978, 0.544, 7.489], [3.627, 3.347, 6.114], [2.616, 6.781, 11.654], [1.993, -0.032, 13.03], [5.976, 8.555, 7.426], [4.214, 4.76, 5.515], [7.401, 4.099, 7.625], [4.441, 2.68, 18.835], [1.508, 7.964, 11.921], [4.045, 2.049, 9.818], [0.32, 3.382, 13.226], [1.073, 5.954, 9.185], [6.713, 0.512, 11.693], [4.184, 3.869, 11.78], [1.728, 9.58, 11.669], [10.419, 1.77, 13.465], [4.566, 9.791, 5.35], [4.319, 6.324, 6.01], [8.5, 6.281, 12.063], [2.385, 6.105, 10.168], [6.811, 4.305, 23.352], [9.398, 2.552, 24.45], [4.148, 9.554, 24.443], [3.061, 4.049, 19.155], [9.4, 9.551, 24.448], [8.251, 0.805, 24.876], [5.402, 6.053, 22.867], [2.68, 6.054, 23.063], [1.564, 4.305, 23.354], [4.82, 6.069, 20.937], [0.893, 6.27, 18.727], [0.227, 2.422, 20.497], [9.397, 6.05, 24.45], [5.442, 4.307, 24.827], [6.508, 7.871, 21.246], [1.272, 4.23, 21.128], [0.192, 7.807, 24.816], [3.953, 8.123, 20.559], [7.052, 2.527, 19.378], [1.564, 7.805, 23.346], [5.35, 6.71, 15.449], [8.25, 4.305, 24.878], [1.007, 7.73, 21.116], [0.191, 4.3, 24.824], [3.815, 7.647, 17.696], [6.644, 0.798, 21.286], [2.464, 7.677, 19.157], [7.44, 7.96, 19.457], [1.378, 0.823, 21.161], [6.813, 7.8, 23.348], [6.049, 6.159, 19.387], [2.677, 2.557, 23.066], [4.137, 0.801, 20.646], [3.066, 5.936, 19.973], [3.56, 3.826, 14.438], [0.153, 2.547, 22.868], [5.323, 2.448, 20.642], [7.932, 6.051, 23.056], [6.43, 9.798, 19.213], [5.398, 2.563, 22.867], [6.814, 0.805, 23.348], [2.677, 9.555, 23.055], [0.255, 9.685, 20.699], [5.44, 0.806, 24.815], [8.05, 0.712, 19.738], [5.167, 9.705, 20.843], [8.251, 7.797, 24.876], [6.579, 4.408, 21.217], [7.927, 2.556, 23.062], [3.001, 7.808, 24.873], [9.381, 0.877, 21.152], [4.148, 2.556, 24.453], [8.773, 6.416, 19.709], [1.562, 0.804, 23.349], [4.13, 4.083, 20.938], [3.001, 0.803, 24.874], [3.901, 4.906, 17.484], [0.15, 9.556, 22.863], [5.442, 7.805, 24.819], [5.467, 6.263, 17.334], [7.597, 4.526, 19.486], [3.0, 4.308, 24.884], [4.149, 6.055, 24.452], [0.139, 5.836, 20.556], [5.4, 9.55, 22.86], [1.479, 2.852, 18.822], [8.992, 9.251, 19.686], [7.229, 4.867, 17.504], [0.157, 6.05, 22.869], [9.588, 1.613, 18.775], [0.191, 0.8, 24.822], [7.924, 9.552, 23.066], [8.983, 9.091, 16.049], [1.177, 1.287, 9.235], [9.41, 6.522, 16.959], [2.702, 6.136, 15.523], [3.267, 0.398, 17.723], [9.464, 4.077, 20.11], [1.79, 3.194, 12.502], [1.389, 9.373, 19.076], [7.039, 7.678, 17.502], [8.345, 4.483, 10.041], [0.117, 2.451, 16.768], [5.685, 2.838, 16.136], [6.584, 8.851, 15.247], [0.798, 7.884, 15.606], [8.989, 8.624, 11.516]]}, "run_times": ["melt and quench of 2 cells with the learned potential PET-MAD, 64 runs (159 atoms): 1,975 to 6,452 s each on 4 vCPUs (AMD EPYC, Intel Xeon).", "r²SCAN relaxation, 127 runs (159 atoms): 155 to 1,009 s each on 16 vCPUs (AMD EPYC, Intel Xeon).", "HSE06 single point, 4 runs (159 atoms): 439 to 896 s each on 16 vCPUs (AMD EPYC, Intel Xeon).", "r²SCAN relaxation (159 atoms): 468 s on 16 vCPUs (AMD EPYC)."]}